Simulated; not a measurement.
{"formula": "Ag3NiF6", "space_group": "P2_1/c", "property": "band gap", "method": {"name": "HSE06, without phonons or spin–orbit coupling", "program": "dft", "known_error": "In our tests on 44 magnetic insulators of 3d metals, HSE06 missed the measured gap, mostly an edge of absorption, by 0.7 eV on average, and was usually too wide."}, "notes": ["The least direct gap is taken within one spin.", "HSE06 can hold up moments and open a false gap in a compound that is really a metal, as many with one d electron or a mixed valence are.", "Coordinates of k are in the reciprocal axes of the conventional cell.", "The remaining notes are on the crystal's structure and ground state.", "r²SCAN+U can choose the wrong magnetic order, or give one to a crystal that really has none."], "values": {"band_gap_eV": 1.56, "gap_type": "between opposite spins", "valence_top_at": "Γ", "conduction_bottom_at": "zone-boundary point k = (0, 0.5, 0.5)", "least_direct_gap_eV": 1.69, "least_direct_gap_at": "zone-boundary point k = (0, 0.5, 0.5)", "sizes_of_the_largest_moments_within_atomic_spheres_μB": {"Ni": 1.71, "Ag": 0.59}}, "structure": {"cell": {"a": 5.459, "b": 5.648, "c": 10.023, "beta": 120.05}, "sites": [["Ag", "2a", 0, 0, 0], ["Ag", "4e", 0.2683, 0.0537, 0.7561], ["Ni", "2d", 0.5, 0, 0.5], ["F", "4e", 0.1876, 0.0335, 0.287], ["F", "4e", 0.2623, 0.6966, 0.0581], ["F", "4e", 0.3697, 0.2089, 0.0604]], "relaxed_in": "r²SCAN+U (U = 2.4 eV on Ni)", "starting_structure": "a calculated one from the Alexandria database"}, "ground_state": {"method": "r²SCAN+U", "program": "dft", "energy_above_hull_meV_per_atom": 12, "band_gap_eV": 0.29, "magnetic_order": "ferrimagnetic"}, "notes_on_the_results": {"notes": ["The valence top is in the minority spin, and the conduction bottom in the other."]}, "run_times": {"this_property": ["HSE06 single point with band energies, 3 runs (20 atoms, 24 k-points, spin-polarised): from 64 s (bands at 8 k-points) to 88 s (bands at 10 k-points) on 16 vCPUs (AMD EPYC), summing to 3.9 min."]}}